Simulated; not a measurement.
{"material": "amorphous Si₆₂C₃₈ at 2.280 g/cm³", "nominal_atomic_percent": {"C": 38.0, "Si": 62.0}, "how_its_cells_were_made": "Learned potentials (NEPs) cooled 6 melts of about 100 atoms (starting temperature 3100 to 3700 K) at 7 to 510 K/ps, at the stated density. Of several coolings of each, the amorphous one of lowest energy was annealed by the learned potential PET-MAD. The amorphous ones were 6 from the NEP fitted to PBEsol. VASP, in r²SCAN+rVV10 without spin, then relaxed each glass's atoms at 0 K. Springs hindered gas molecules from forming while it was hot. The density is an input. So fast a quench leaves far more dangling bonds than a real film has, and the composition may really crystallise or unmix.", "cell": "Number 5 of 5. One cell's values scatter about the glass's.", "atoms_in_the_cell": {"C": 38, "Si": 62}, "structure": {"method": "A learned potential's quench, last relaxed in r²SCAN+rVV10 by our DFT code.", "cubic_cell_side_angstrom": 11.698, "positions_angstrom": {"C": [[1.3, 3.7, 8.49], [6.17, 2.77, 8.6], [0.79, 9.44, 2.23], [11.28, 11.28, 6.27], [6.39, 8.25, 8.03], [3.68, 9.44, 9.06], [9.94, 4.2, 7.17], [10.29, 11.1, 9.26], [0.01, 8.39, 10.97], [11.31, 8.4, 5.07], [6.2, 11.35, 8.15], [3.85, 4.02, 10.18], [5.12, 6.93, 10.45], [10.06, 5.35, 4.34], [4.51, 0.74, 10.46], [10.64, 2.54, 9.76], [0.17, 8.64, 8.06], [9.13, 8.24, 9.4], [7.36, 4.39, 6.23], [11.34, 6.65, 2.07], [8.75, 1.49, 7.34], [2.38, 6.54, 9.36], [2.12, 10.8, 11.66], [2.79, 7.94, 0.23], [1.62, 0.26, 8.6], [9.35, 8.35, 2.88], [0.89, 4.35, 11.53], [7.89, 0.54, 10.01], [7.63, 7.35, 0.3], [0.59, 6.09, 6.33], [7.62, 5.65, 9.13], [9.17, 10.12, 0.18], [9.24, 7.02, 6.88], [4.96, 5.52, 7.77], [6.1, 9.8, 10.8], [8.56, 10.05, 6.85], [9.69, 5.69, 11.4], [11.25, 5.95, 9.13]], "Si": [[8.51, 6.76, 10.38], [9.08, 4.11, 5.39], [10.12, 9.52, 10.32], [7.42, 3.81, 9.66], [3.35, 8.69, 7.15], [6.57, 3.93, 0.25], [8.37, 11.48, 8.22], [9.76, 2.19, 4.05], [7.07, 10.09, 5.55], [2.11, 4.74, 9.96], [1.1, 0.17, 5.19], [5.97, 8.09, 11.67], [4.73, 5.3, 11.35], [3.28, 6.4, 7.68], [9.58, 6.36, 2.82], [11.68, 4.88, 7.69], [2.68, 0.76, 6.95], [10.73, 7.18, 0.38], [3.49, 7.8, 10.2], [8.22, 5.62, 0.98], [10.29, 1.24, 6.21], [2.33, 5.31, 5.87], [8.22, 8.48, 7.74], [0.79, 2.07, 9.34], [5.3, 11.3, 0.12], [9.39, 2.91, 8.43], [5.64, 8.23, 6.28], [8.5, 5.42, 7.49], [0.95, 8.05, 6.46], [7.02, 2.45, 6.92], [3.81, 2.38, 11.11], [1.5, 2.46, 11.62], [10.36, 7.4, 8.33], [8.7, 9.88, 3.8], [3.09, 6.32, 1.23], [4.19, 8.35, 1.56], [9.11, 0.3, 2.77], [0.75, 7.43, 9.48], [10.62, 6.68, 5.56], [3.46, 10.63, 1.47], [4.61, 3.81, 8.46], [9.75, 0.93, 10.36], [7.56, 10.89, 11.25], [10.92, 4.6, 10.54], [1.33, 9.1, 0.45], [1.52, 10.98, 2.9], [5.64, 0.27, 6.5], [2.6, 3.23, 7.17], [10.21, 11.65, 0.76], [6.02, 6.6, 8.87], [8.96, 8.48, 1.05], [10.16, 9.91, 5.66], [5.79, 5.6, 6.1], [11.37, 4.02, 3.63], [0.04, 10.75, 8.12], [0.46, 2.48, 5.35], [2.9, 11.13, 9.89], [5.61, 9.75, 8.97], [0.9, 5.29, 1.65], [6.11, 1.05, 9.39], [0.9, 0.35, 0.87], [11.36, 8.34, 3.1]]}}, "density": {"method": "It's an input.", "g_per_cm3": 2.28}, "pressure": {"method": "The static pressure at that density, in r²SCAN+rVV10 by our DFT code.", "known_error": "It was within 1.5 GPa of VASP's in 19 films. It depends on the quench, and isn't a prediction of a deposited film's stress.", "gpa": -7.3}, "thermal_conductivity": {"method": "Calculated by the harmonic theory of Allen and Feldman, in r²SCAN+rVV10 without spin, by our plane-wave PAW DFT code. That relaxed the cell's atoms again at its volume, to 0.003 eV/Å, and found its force constants by perturbation theory, at 500 eV and the k-point (¼, ¼, ¼). They were interpolated to 4×4×4 wavevectors. The long-ranged forces of the Born charges are left out in this cell, where the filled and empty levels at that k-point, which may be a defect's, lie within 0.5 eV, and the levels there are smeared by 0.05 eV. A mode's diffusivity sums its couplings to the others by the heat flux, and we gave that sum's delta function a Gaussian's standard deviation of 1.4 meV, which is four spacings of the lower half of the modes. The modes have Bose–Einstein statistics, and the structure is frozen at every temperature. Anharmonicity, the long free paths of sound waves, any electrons' heat and a film's interfaces are left out.", "known_error": "It failed its check, and can read far too low. For 17 films of silicon nitride, silicon and carbon at room temperature, it gave a median 0.7 of the measured value, and 0.4 to 1.0 for eight in ten. It told them apart no better than one constant does. Hydrogenated silicon came out at a third of the measured value, and a bulk diamond-like carbon at under a tenth. Three carbon films read 0.8 to 1.5 at room temperature, and 0.4 to 0.9 at 100 K.", "cautions": ["Some of these results are doubtful; see the notes after them."], "at_300_k_w_per_m_k": 0.759, "along_x_y_and_z_at_300_k_w_per_m_k": [0.83, 0.884, 0.564], "by_temperature_w_per_m_k": {"100 K": 0.351, "150 K": 0.523, "200 K": 0.636, "250 K": 0.71, "300 K": 0.759, "400 K": 0.818, "500 K": 0.849, "600 K": 0.868}, "notes_on_the_results": {"cautions": ["In this cell, halving or doubling the Gaussian changes the value at 100 K by 15%."]}}, "notes_on_the_results": {"remarks": ["At this density 1 of the 6 melts ended with a large hole, or with no network that runs through the cell in all three directions, and is left out.", "The cells that count have small voids, as 5% of their volume lies over 2.5 Å from any atom."]}, "run_times": ["r²SCAN+rVV10 relaxation, perturbation theory and Allen–Feldman sums in our DFT code (100 atoms): 570 s on 16 vCPUs (AMD EPYC)."]}